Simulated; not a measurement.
{"material": "amorphous SiO₂/largely crystalline HfO₂ with an oxide layer of 75% B and 25% Lu", "family": "dipole layers between amorphous silica and largely crystalline hafnia", "design": {"dopant": "Lu", "codopant": "B", "share": 75}, "added_cations_1e14_per_cm2": {"B": 5.44, "Lu": 1.81}, "method": "Learned potentials made this structure. NEP89 quenched the two films, and PET-MAD relaxed them, and then, with every mass set to 25 u, melted the middle of the stack at 5000 K, held it at 3200 K for 4.5 ps, cooled it to 1400 K in 9 ps and then to 100 K, and relaxed it. r²SCAN at 500 eV (PAW, Γ point, dipole correction) then relaxed it for up to 12 steps, towards 0.12 eV/Å. Atoms tagged 0 stayed where the potentials put them, and those tagged 2 moved as one body. The undoped stacks' and crystalline oxides' values were calculated beforehand in the DFT code, with the same PAW files. A threshold shift is the vacuum step of a blank, which is the same stack with a layer of HfO₂, less this stack's.", "check_against_measurements": "This method missed its check: for six elements, differences between mean shifts were 0.32 V off, where 0.25 was allowed and predicting no change gives 0.44. That supports a large change's direction, and not its size. The other quantities are unchecked. No measured shift was compared for B. No measured shift was compared for Lu.", "limits": "There is no silicon channel, gate metal or fixed charge, and the layer was put at the interface by hand. The potentials have no explicit long-range electrostatics. PET-MAD's energies favour large dipoles more than r²SCAN's do, so it probably exaggerates differences between layers. The slab's free faces can set its gap. The melt's height is fixed by an assumed volume for each oxide, which the added thickness mostly repeats.", "note": "This is one small glass. Its step scatters from glass to glass by 0.6 to 1.2 V, depending on the layer, so only the mean of many is a prediction. A state's shares are as the DFT code divides it among the atoms, and another division would give other shares.", "zero_of_the_shifts": "The blank only adds HfO₂ to HfO₂, which should shift nothing, yet its vacuum step lies 0.26 ± 0.05 V from that of the stack with no layer, for an unknown cause. So the zero of these shifts is unsure by about that much, and those from the blank were mostly more negative than the measured ones. This layer's mean shift is negative from the blank and positive from the stack with no layer, so the calculation doesn't show which way it moves a threshold.", "threshold_shift_of_all_cells_V": {"mean": -0.133, "standard_error": 0.079, "cells": 128, "mean_from_the_stack_with_no_layer": 0.132}, "r2SCAN": {"vacuum_step_hafnia_less_silica_eV": -1.891, "slab_gap_eV": 3.711, "highest_filled_state_shares": {"O": 0.92, "Si": 0.01, "Hf": 0.0, "Lu": 0.04, "B": 0.02}, "lowest_empty_state_shares": {"O": 0.4, "Si": 0.0, "Hf": 0.6, "Lu": 0.0, "B": 0.0}, "threshold_shift_V": 0.473, "largest_force_left_eV_per_angstrom": 0.076, "dopants": {"B": {"effective_coordination_number": 2.97, "oxygen_bond_angstrom": 1.37, "share_of_its_oxygens_on_Si": 0.39, "share_of_its_oxygens_on_Hf": 0.44}, "Lu": {"effective_coordination_number": 5.08, "oxygen_bond_angstrom": 2.192, "share_of_its_oxygens_on_Si": 0.2, "share_of_its_oxygens_on_Hf": 0.5}}, "Si_O_Si_bridges": 43, "oxygens_on_one_Si": 10, "O_O_bonds": 0}, "structure_from_the_learned_potentials": {"cell_angstrom": [10.5, 10.5, 29.0], "elements": "O O O O O O Si O O O O O Si Si O O Si O O Si O O Si Si O O O Si O Si Si O O O O O Si O O O Si O O Si Si Si O Si Si Si Si Si O O Si Si O O O O O Si O O Si O O O O O O O Hf O Hf Hf O Hf Hf Hf O Hf O O O O O O O Hf Hf O Hf Hf O O O O Hf O O O Hf O O O O Hf O O O O O Hf O O O Hf Hf Hf O Hf O O O Hf Hf O O O O O O O O O O Hf Hf O O O Hf O O O Lu O O B O B Lu O O O B O B O O B O B", "tags": "11011101000011110100001111110101011001101010001011111001111110011000000121112121222212212121211121221121211211122111211112222122112212222121112211111111111111111111", "positions_angstrom": [[9.337, 2.577, 11.831], [1.963, 7.984, 11.706], [5.738, 10.232, 6.419], [8.747, 7.691, 15.481], [1.575, 4.028, 11.172], [2.542, 5.275, 12.896], [6.43, 6.566, 7.647], [0.111, 6.244, 11.896], [1.25, 0.537, 7.532], [0.655, 1.933, 5.412], [3.642, 8.702, 6.857], [6.142, 5.999, 9.169], [5.201, 2.076, 11.962], [4.855, 6.377, 10.103], [10.077, 1.29, 9.195], [7.101, 8.595, 12.056], [0.728, 7.141, 8.048], [2.309, 1.922, 9.494], [9.621, 7.134, 5.501], [8.644, 1.46, 8.386], [10.139, 5.967, 7.805], [3.02, 0.403, 5.739], [3.133, 4.37, 11.568], [1.728, 1.701, 14.777], [8.139, 0.331, 11.351], [2.618, 7.728, 14.671], [9.751, 8.669, 11.385], [0.928, 4.955, 12.372], [0.461, 9.756, 5.306], [8.483, 9.436, 12.105], [0.999, 1.764, 8.569], [3.864, 5.121, 10.359], [2.16, 6.698, 7.396], [0.796, 7.373, 9.612], [6.713, 2.621, 11.777], [4.944, 6.432, 6.933], [1.363, 0.512, 5.915], [7.849, 2.294, 9.53], [5.309, 1.226, 13.334], [7.773, 0.113, 8.16], [3.471, 0.799, 9.76], [8.379, 9.39, 5.99], [8.603, 2.644, 14.397], [7.14, 9.61, 7.047], [4.124, 10.233, 6.796], [3.674, 7.267, 7.568], [1.416, 3.544, 17.715], [10.28, 2.947, 6.396], [0.485, 7.638, 11.155], [9.452, 9.079, 15.041], [2.84, 9.305, 12.039], [8.038, 1.939, 11.118], [0.039, 4.188, 13.435], [0.056, 8.493, 7.453], [9.87, 8.713, 6.0], [5.647, 8.118, 12.562], [4.13, 3.274, 12.121], [2.686, 10.236, 10.709], [4.748, 1.311, 10.603], [8.874, 9.672, 13.649], [0.49, 1.624, 13.742], [9.252, 5.818, 6.449], [8.962, 2.128, 6.934], [5.289, 6.838, 11.591], [9.821, 2.702, 13.389], [9.746, 4.379, 5.805], [3.961, 7.389, 9.163], [6.796, 8.162, 7.71], [7.65, 5.815, 6.855], [4.055, 0.388, 8.29], [0.745, 3.134, 7.712], [4.434, 9.134, 12.206], [5.164, 6.676, 22.164], [0.014, 4.918, 19.298], [4.979, 0.093, 17.415], [8.781, 5.664, 18.212], [5.163, 2.792, 23.637], [6.842, 7.994, 19.586], [3.413, 4.088, 23.267], [1.705, 0.807, 17.968], [1.664, 2.792, 23.639], [6.914, 9.339, 23.264], [10.414, 0.309, 21.878], [6.913, 2.838, 21.682], [5.146, 1.593, 20.123], [5.166, 8.044, 23.635], [5.163, 10.484, 23.689], [1.758, 3.251, 15.32], [3.411, 2.837, 21.682], [1.622, 5.735, 18.308], [3.413, 9.338, 23.264], [8.398, 9.214, 19.158], [6.911, 4.088, 23.267], [10.291, 2.95, 19.472], [3.354, 6.957, 17.981], [3.115, 4.819, 19.284], [3.413, 0.31, 21.875], [8.7, 1.581, 20.033], [8.661, 6.674, 22.165], [10.417, 8.088, 21.678], [3.062, 9.766, 18.235], [6.898, 6.52, 18.202], [10.414, 9.336, 23.266], [1.658, 1.918, 19.909], [3.414, 5.56, 21.878], [9.067, 10.097, 16.239], [5.386, 9.278, 19.137], [1.663, 6.674, 22.162], [10.221, 1.734, 17.886], [10.367, 7.027, 17.971], [5.092, 6.622, 16.066], [8.664, 8.043, 23.636], [8.663, 10.485, 23.694], [6.859, 2.531, 19.476], [5.465, 3.977, 19.29], [3.916, 4.422, 16.726], [10.414, 2.836, 21.685], [8.835, 0.313, 18.005], [10.277, 8.221, 19.543], [3.623, 2.918, 19.549], [0.338, 9.934, 18.745], [5.164, 1.425, 22.164], [3.414, 8.087, 21.68], [1.663, 5.234, 23.69], [5.163, 5.234, 23.691], [4.989, 5.599, 18.082], [1.663, 1.424, 22.166], [8.665, 2.793, 23.64], [6.853, 1.049, 17.998], [8.354, 3.794, 18.818], [8.66, 5.234, 23.693], [6.912, 5.56, 21.877], [1.65, 7.285, 19.952], [6.917, 8.088, 21.679], [1.663, 8.042, 23.634], [6.916, 0.312, 21.877], [1.664, 10.483, 23.692], [3.548, 8.246, 19.462], [10.412, 4.088, 23.268], [3.608, 1.693, 17.976], [5.081, 6.851, 20.012], [8.669, 6.857, 20.058], [8.665, 1.425, 22.168], [10.411, 5.56, 21.879], [6.203, 4.065, 16.768], [2.134, 9.728, 13.443], [7.284, 4.133, 14.86], [3.135, 1.566, 14.02], [1.548, 5.374, 16.27], [5.046, 4.05, 16.023], [4.793, 0.977, 15.648], [1.781, 8.723, 14.367], [3.318, 5.814, 14.969], [7.904, 5.941, 14.062], [8.667, 5.429, 16.218], [5.062, 4.082, 14.671], [1.558, 3.981, 16.429], [5.59, 7.859, 14.152], [4.412, 1.243, 14.382], [0.525, 8.794, 14.921], [5.475, 8.963, 16.343], [8.475, 6.392, 15.176], [1.608, 0.712, 16.033], [5.398, 7.86, 15.545]]}, "structure_after_r2SCAN": {"cell_angstrom": [10.5, 10.5, 29.0], "elements": "O O O O O O Si O O O O O Si Si O O Si O O Si O O Si Si O O O Si O Si Si O O O O O Si O O O Si O O Si Si Si O Si Si Si Si Si O O Si Si O O O O O Si O O Si O O O O O O O Hf O Hf Hf O Hf Hf Hf O Hf O O O O O O O Hf Hf O Hf Hf O O O O Hf O O O Hf O O O O Hf O O O O O Hf O O O Hf Hf Hf O Hf O O O Hf Hf O O O O O O O O O O Hf Hf O O O Hf O O O Lu O O B O B Lu O O O B O B O O B O B", "tags": "11011101000011110100001111110101011001101010001011111001111110011000000121112121222212212121211121221121211211122111211112222122112212222121112211111111111111111111", "positions_angstrom": [[9.275, 2.671, 11.742], [1.88, 8.062, 11.706], [5.738, 10.232, 6.419], [8.669, 7.779, 15.291], [1.491, 4.108, 11.055], [2.47, 5.331, 12.783], [6.43, 6.566, 7.647], [0.028, 6.33, 11.854], [1.25, 0.537, 7.532], [0.655, 1.933, 5.412], [3.642, 8.702, 6.857], [6.142, 5.999, 9.169], [5.159, 2.147, 11.891], [4.856, 6.386, 10.093], [10.074, 1.29, 9.196], [7.067, 8.667, 11.964], [0.728, 7.141, 8.048], [2.315, 1.952, 9.477], [9.621, 7.134, 5.501], [8.644, 1.46, 8.386], [10.139, 5.967, 7.805], [3.02, 0.403, 5.739], [3.055, 4.4, 11.473], [1.68, 1.778, 14.639], [8.056, 0.425, 11.274], [2.585, 7.803, 14.59], [9.692, 8.761, 11.267], [0.853, 5.031, 12.266], [0.461, 9.756, 5.306], [8.435, 9.529, 12.003], [0.999, 1.764, 8.569], [3.854, 5.136, 10.307], [2.16, 6.698, 7.396], [0.807, 7.387, 9.604], [6.654, 2.739, 11.708], [4.944, 6.432, 6.933], [1.363, 0.512, 5.915], [7.826, 2.356, 9.461], [5.286, 1.292, 13.256], [7.773, 0.113, 8.16], [3.465, 0.822, 9.736], [8.379, 9.39, 5.99], [8.574, 2.714, 14.316], [7.14, 9.61, 7.047], [4.124, 10.233, 6.796], [3.674, 7.267, 7.568], [1.341, 3.646, 17.59], [10.28, 2.947, 6.396], [0.422, 7.717, 11.111], [9.409, 9.163, 14.917], [2.798, 9.358, 12.005], [7.972, 2.032, 11.05], [-0.014, 4.262, 13.343], [0.056, 8.493, 7.453], [9.87, 8.713, 6.0], [5.631, 8.176, 12.503], [4.027, 3.287, 12.036], [2.658, 10.276, 10.674], [4.754, 1.33, 10.559], [8.87, 9.79, 13.527], [0.46, 1.708, 13.585], [9.252, 5.818, 6.449], [8.962, 2.128, 6.934], [5.282, 6.853, 11.584], [9.776, 2.78, 13.289], [9.746, 4.379, 5.805], [3.961, 7.389, 9.163], [6.796, 8.162, 7.71], [7.65, 5.815, 6.855], [4.055, 0.388, 8.29], [0.745, 3.134, 7.712], [4.388, 9.148, 12.138], [5.023, 6.848, 21.98], [-0.1, 5.056, 19.121], [4.865, 0.22, 17.317], [8.659, 5.807, 18.038], [5.022, 2.964, 23.453], [6.718, 8.149, 19.407], [3.272, 4.26, 23.083], [1.579, 0.943, 17.817], [1.523, 2.965, 23.456], [6.774, 9.511, 23.081], [10.273, 0.481, 21.695], [6.772, 3.01, 21.499], [5.014, 1.748, 19.939], [5.025, 8.216, 23.451], [5.022, 10.656, 23.505], [1.707, 3.323, 15.199], [3.27, 3.009, 21.498], [1.507, 5.878, 18.142], [3.272, 9.51, 23.081], [8.27, 9.353, 18.98], [6.77, 4.26, 23.083], [10.159, 3.096, 19.296], [3.237, 7.096, 17.806], [2.976, 4.985, 19.156], [3.272, 0.482, 21.691], [8.563, 1.729, 19.854], [8.52, 6.846, 21.981], [10.276, 8.261, 21.494], [2.926, 9.894, 18.091], [6.786, 6.66, 18.043], [10.273, 9.508, 23.082], [1.52, 2.055, 19.754], [3.274, 5.733, 21.694], [8.995, 10.173, 16.11], [5.247, 9.434, 19.044], [1.522, 6.846, 21.979], [10.098, 1.881, 17.71], [10.245, 7.168, 17.795], [5.025, 6.718, 15.948], [8.523, 8.215, 23.452], [8.522, 10.657, 23.51], [6.723, 2.686, 19.28], [5.324, 4.131, 19.144], [3.854, 4.508, 16.624], [10.273, 3.008, 21.501], [8.718, 0.453, 17.836], [10.149, 8.364, 19.359], [3.478, 3.077, 19.366], [0.197, 10.086, 18.596], [5.024, 1.597, 21.98], [3.274, 8.26, 21.496], [1.522, 5.406, 23.506], [5.022, 5.406, 23.508], [4.885, 5.752, 17.943], [1.522, 1.596, 21.983], [8.524, 2.966, 23.456], [6.741, 1.178, 17.846], [8.234, 3.954, 18.676], [8.519, 5.406, 23.509], [6.771, 5.732, 21.693], [1.519, 7.429, 19.779], [6.776, 8.261, 21.495], [1.522, 8.215, 23.45], [6.775, 0.484, 21.693], [1.523, 10.656, 23.508], [3.412, 8.38, 19.291], [10.271, 4.26, 23.085], [3.478, 1.815, 17.824], [4.957, 6.996, 19.835], [8.544, 7.004, 19.879], [8.524, 1.598, 21.984], [10.27, 5.733, 21.695], [6.147, 4.1, 16.632], [2.115, 9.822, 13.407], [7.21, 4.209, 14.69], [3.097, 1.648, 13.906], [1.464, 5.456, 16.118], [4.98, 4.124, 15.912], [4.725, 1.081, 15.553], [1.744, 8.804, 14.309], [3.254, 5.872, 14.847], [7.852, 6.013, 13.872], [8.564, 5.531, 16.052], [4.969, 4.183, 14.554], [1.486, 4.066, 16.295], [5.609, 8.01, 14.1], [4.368, 1.329, 14.283], [0.482, 8.859, 14.849], [5.387, 9.059, 16.3], [8.396, 6.482, 14.994], [1.513, 0.792, 15.888], [5.341, 7.973, 15.471]]}, "run_times": ["melt and quench of 2 cells with the learned potential PET-MAD, 64 runs (164 atoms): 1,990 to 3,538 s each on 4 vCPUs (AMD EPYC, Intel Xeon).", "r²SCAN relaxation, 128 runs (164 atoms): 103 to 1,039 s each on 16 vCPUs (AMD EPYC, Intel Xeon).", "HSE06 single point, 4 runs (164 atoms): 439 to 869 s each on 16 vCPUs (AMD EPYC, Intel Xeon)."]}